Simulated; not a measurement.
{"formula": "Ca2Pd5Sn", "space_group": "I4mm", "property": "Bader charges", "method": {"name": "r²SCAN, with Bader's analysis of the density", "program": "our DFT code", "known_error": "In our tests on over 100 crystals, our DFT code's and VASP's mean charges of an element differed by 0.01 e in the median, and by about 0.3 e at most, in perchlorates, where our DFT code's match a calculation with all the electrons."}, "notes": ["Sites are numbered by element in the order of the structure's list, and are given only where an element's atoms differ by 0.05 e or more.", "A Bader charge is not an oxidation state: in a salt it's usually smaller, and in an alloy it also counts how the atoms share the space.", "Our own script averages the atoms' charges, and gives any maximum of the density on a bond between two like atoms of a non-metal or metalloid to those atoms.", "Electrons between the atoms, as in an electride, count as an atom's unless the density has a maximum there.", "The values leave out spin–orbit coupling."], "structure": {"cell": {"a": 6.352, "c": 7.152}, "sites": [["Ca", "4b", 0, 0.5, 0], ["Pd", "2a", 0, 0, 0.0284], ["Pd", "8c", 0.2236, 0.2236, 0.7447], ["Sn", "2a", 0, 0, 0.4278]], "relaxed_in": "r²SCAN", "starting_structure": "a calculated one from the Alexandria database"}, "values": {"mean_charges_e": {"Ca": 1.33, "Pd": -0.57, "Sn": 0.21}, "charges_of_unlike_sites_e": {"Pd1": -0.42, "Pd2": -0.61}, "mean_basin_volumes_Å3": {"Ca": 11.8, "Pd": 20.1, "Sn": 20.4}}, "ground_state": {"method": "r²SCAN", "program": "our DFT code", "energy_above_hull_meV_per_atom": 71, "magnetic_order": "none"}, "run_times": {"this_property": ["Our DFT code, r²SCAN single point with Bader charges (8 atoms, 9×9×9 k-mesh): 36 s on 4 vCPUs (AMD EPYC)."]}}